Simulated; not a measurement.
{"formula": "Y4RuIr2", "space_group": "R-3m", "property": "plasma frequency and Fermi velocity", "method": {"name": "r²SCAN", "program": "The DFT code and BoltzTraP2 26.3.1", "known_error": "In our tests on 28 metals, its plasma frequencies missed the measured ones by 13% in the median and were mostly too high, most of all in the magnets Fe and FeSn, at 1.7 and 2.6 times the measured."}, "notes": ["BoltzTraP2 interpolated the bands from 1030 irreducible k-points. The sums over the Fermi surface are at 300 K, without spin–orbit coupling. The plasma frequency is Drude's, unscreened. All electrons are taken to have one mean free path λ, which isn't calculated. Correlations that make electrons heavier are left out."], "structure": {"cell": {"a": 4.803, "c": 23.44}, "sites": [["Y", "6c", 0, 0, 0.125], ["Y", "6c", 0, 0, 0.3758], ["Ru", "3a", 0, 0, 0], ["Ir", "6c", 0, 0, 0.2504]], "relaxed_in": "r²SCAN", "starting_structure": "a calculated one from the Alexandria database"}, "values": {"plasma_frequency_eV": 3.38, "rms_fermi_velocity_1e5_m_per_s": 4.63, "resistivity_times_mean_free_path_1e-16_ohm_m2": 20.8, "lowest_plasma_frequency_eV": 3.03, "highest_plasma_frequency_eV": 3.55, "resistivity_times_mean_free_path_along_best_axis_1e-16_ohm_m2": 19.0, "resistivity_times_mean_free_path_along_worst_axis_1e-16_ohm_m2": 25.3}, "ground_state": {"method": "r²SCAN", "program": "dft", "energy_above_hull_meV_per_atom": 19, "magnetic_order": "none"}, "notes_on_the_results": {"notes": ["The plasma frequency is 3.55 eV in the ab plane and 3.03 along c, with a root mean square of 3.38. On their own k-mesh, these sums have 0.46 states per eV and atom at the Fermi level.", "The resistivity times λ is 19.0 × 10⁻¹⁶ Ω m² in the ab plane and 25.3 along c, with a harmonic mean of 20.8."]}, "run_times": {"this_property": ["r²SCAN single point with band energies, 2 runs (7 atoms, 256 k-points): 10 s (bands at 58 k-points) and 14 s (bands at 144 k-points) on 4 vCPUs (AMD EPYC).", "r²SCAN single point with band energies, 5 runs (7 atoms, 256 k-points): from 7 s to 12 s (both of those: bands at 320 k-points) on 16 vCPUs (AMD EPYC), summing to 49 s.", "BoltzTraP2, band interpolation and Boltzmann transport, 4 runs (7 atoms, 4 bands): from 4 s (58 irreducible k-points) to 7 s (1,030 irreducible k-points) on 4 vCPUs (AMD EPYC), summing to 19 s.", "Together these used 16 vCPU-minutes."]}}